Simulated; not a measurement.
{"formula": "Ba4AgSn3O12", "space_group": "Im-3m", "property": "band gap", "method": {"name": "HSE06, without phonons or spin–orbit coupling", "program": "dft", "known_error": "We have no test on such magnets, and in our tests on 44 magnetic insulators of 3d metals HSE06 missed the measured gap by 0.7 eV on average."}, "notes": ["HSE06 with spin–orbit coupling isn't set up here for magnets.", "Spin–orbit coupling, which is left out, may change this gap.", "The remaining notes are on the crystal's structure and ground state.", "Without a U, r²SCAN can turn an insulating oxide or halide with moments into a metal.", "r²SCAN can give a metal moments that are too large, or that the real one lacks, and can choose the wrong order."], "caution": "The crystal's structure or ground state is in some doubt; see the notes after the results.", "values": {"band_gap_eV": 0.74, "gap_type": null, "least_direct_gap_eV": null, "band_gap_with_spin_orbit_eV": null, "sizes_of_the_largest_moments_within_atomic_spheres_μB": {"Ag": 0.34, "O": 0.13}}, "structure": {"cell": {"a": 8.275}, "sites": [["Ag", "2a", 0, 0, 0], ["Ba", "8c", 0.25, 0.25, 0.25], ["Sn", "6b", 0, 0.5, 0.5], ["O", "12d", 0.25, 0, 0.5], ["O", "12e", 0.2534, 0, 0]], "relaxed_in": "r²SCAN", "starting_structure": "a calculated one from the Alexandria database"}, "ground_state": {"method": "r²SCAN", "program": "dft", "energy_above_hull_meV_per_atom": 84, "band_gap_eV": 0.0, "band_gap_with_spin_orbit_eV": 0.0, "magnetic_order": "antiferromagnetic"}, "notes_on_the_results": {"notes": ["Whether the gap is direct is left open, since the calculated cell, of 40 atoms, is nearly 8 copies of a smaller one, whose bands it folds together.", "The structure was relaxed as a metal's, since r²SCAN leaves it no gap.", "The remaining notes are on the crystal's structure and ground state.", "A distortion to a lower symmetry strains the crystal by up to 0.9% and shifts atoms by up to 0.05 Å, which is averaged out in the structure that is given."]}, "run_times": {"this_property": ["HSE06 single point with band energies, 6 runs (40 atoms, 36 k-points, spin-polarised): from 80 s (bands at 3 k-points) to 2.8 min (bands at 5 k-points) on 32 vCPUs (Intel Xeon), summing to 13 min.", "PBEsol+U single point, 6 runs (40 atoms, 4 k-points, spin-polarised): 24 to 39 s each on 4 vCPUs (Intel Xeon), summing to 3.1 min.", "PBEsol+U search for the lowest filling of the orbitals (40 atoms, 4 k-points, spin-polarised, light settings): 31 s on 4 vCPUs (Intel Xeon).", "Together these used 7.4 vCPU-hours."]}}